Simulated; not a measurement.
{"formula": "Sc4GeSe2S", "space_group": "P2/m", "property": "band gap", "method": {"name": "HSE06, without phonons or spin–orbit coupling", "program": "dft", "known_error": "In our tests HSE06 closed several narrow gaps, of up to 0.3 eV, and an optical one of 0.75 eV. A zero can also be false where the real crystal has a lower symmetry."}, "notes": ["The calculation keeps the crystal's symmetry, so it could miss a gap that needs orbitals or charges to order, or atoms to pair."], "structure": {"cell": {"a": 6.613, "b": 3.819, "c": 6.692, "beta": 109.29}, "sites": [["Sc", "2m", 0.2563, 0, 0.7708], ["Sc", "2n", 0.2438, 0.5, 0.2343], ["Ge", "1a", 0, 0, 0], ["Se", "1f", 0, 0.5, 0.5], ["Se", "1g", 0.5, 0, 0.5], ["S", "1e", 0.5, 0.5, 0]], "relaxed_in": "r²SCAN", "starting_structure": "a calculated one from the Alexandria database"}, "values": {"band_gap_eV": 0.0}, "ground_state": {"method": "r²SCAN", "program": "dft", "energy_above_hull_meV_per_atom": 13, "band_gap_eV": 0.0, "magnetic_order": "none"}, "run_times": {"this_property": ["HSE06 single point with band energies (8 atoms, 96 k-points, bands at 2 k-points): 77 s on 16 vCPUs (AMD EPYC)."]}}